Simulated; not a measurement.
{"formula": "Sr3MgI6Br2", "space_group": "C2/m", "property": "electric field gradients and quadrupole couplings", "method": {"name": "r²SCAN+rVV10", "program": "dft", "known_error": "In our tests on 74 crystals, 83 quadrupole couplings of various elements lay typically 10% from the measured ones, and within 25% four times in five, though small ones can be far off."}, "notes": ["The gradients are for atoms at rest. Vzz is the tensor's principal value of largest size. A coupling is the size of eQVzz/h, for the isotope's tabulated quadrupole moment Q (Stone, IAEA, INDC(NDS)-0833, 2021). A site's number counts its element's sites in the structure's order.", "Spin–orbit coupling is left out, which can move the gradients at and beside I. In our tests it moved some heavy elements' by next to nothing, and Bi's in Bi₂Se₃ by over half.", "The remaining notes are on the crystal's structure and ground state.", "The gap of a halide in r²SCAN+rVV10 is typically 25 to 35% too narrow, by our tests.", "With spin–orbit coupling a gap in r²SCAN+rVV10 is usually too narrow, so it needn't be nearer the real one than the gap without."], "caution": "Some of these results are doubtful; see the notes after them.", "structure": {"cell": {"a": 15.583, "b": 9.036, "c": 6.979, "beta": 94.51}, "sites": [["Sr", "2a", 0, 0, 0], ["Sr", "4f", 0.25, 0.25, 0.5], ["Mg", "2d", 0, 0.5, 0.5], ["I", "4i", 0.3572, 0, 0.749], ["I", "8j", 0.0827, 0.2654, 0.7486], ["Br", "4i", 0.1693, 0, 0.2522]], "relaxed_in": "r²SCAN+rVV10", "starting_structure": "a calculated one from the Alexandria database"}, "values": {"sites": {"Sr1": {"Vzz_1e21_V_per_m2": -1.54, "asymmetry": 0.55, "isotope": "87Sr", "quadrupole_coupling_size_MHz": 11.4, "highest_NQR_line_MHz": 1.85}, "Sr2": {"Vzz_1e21_V_per_m2": 1.51, "asymmetry": 0.74, "isotope": "87Sr", "quadrupole_coupling_size_MHz": 11.2, "highest_NQR_line_MHz": 1.78}, "Mg": {"Vzz_1e21_V_per_m2": -0.31, "asymmetry": 0.56, "isotope": "25Mg", "quadrupole_coupling_size_MHz": 1.51, "highest_NQR_line_MHz": 0.43}, "I1": {"Vzz_1e21_V_per_m2": 12.1, "asymmetry": 0.02, "isotope": "127I", "quadrupole_coupling_size_MHz": 201, "highest_NQR_line_MHz": 60.4}, "I2": {"Vzz_1e21_V_per_m2": -19.5, "asymmetry": 0.87, "isotope": "127I", "quadrupole_coupling_size_MHz": 325, "highest_NQR_line_MHz": 87.8}, "Br": {"Vzz_1e21_V_per_m2": -8.21, "asymmetry": 0.77, "Vzz_axis": "at 78° to its shortest bond (to Sr)", "isotope": "79Br", "quadrupole_coupling_size_MHz": 61.3, "highest_NQR_line_MHz": 33.5}}}, "ground_state": {"method": "r²SCAN+rVV10", "program": "dft", "energy_above_hull_meV_per_atom": 69, "magnetic_order": "none"}, "notes_on_the_results": {"notes": ["By Löwdin's projections, Br's p orbital along the axis of Vzz holds 1.87 electrons, and the two across it 1.80 each on average. These counts move charge from anions to cations, so they compare only between sites with like neighbours, and to about 0.03 electron. In our tests an imbalance of under 0.2 electron followed the gradient poorly.", "Where the asymmetry is near 1, Vzz's sign and axis say little."]}, "run_times": {"this_property": ["r²SCAN+rVV10 single point with electric field gradients (12 atoms, 80 k-points): 23 s on 16 vCPUs (Intel Xeon).", "r²SCAN+rVV10 single point (12 atoms, 80 k-points): 25 s on 16 vCPUs (Intel Xeon).", "Together these used 13 vCPU-minutes."]}}